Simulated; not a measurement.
{"step": "Ru(dmbd)(CO)3* → Ru(CO)3* + dmbd*", "covered_by": "CO*, 12 in the cell, or 7.5 a nm²", "abbreviations": {"dmbd": "2,3-dimethylbutadiene, C6H10"}, "face": "Ru(0001)", "about": "Part of a network of reactions for the thermal atomic layer deposition of Ru on itself. The slab was cut from the crystal at rev-vdW-DF2's lattice (a = 2.711, c = 4.276 Å), and is 6.4 Å thick, with its lowest 50% of atoms held. In rev-vdW-DF2's tests of this slab with Cl, CO and an adatom, a finer k-mesh than the energies' moved an energy of adsorption by up to 0.01 eV (0.5%), a wider cell (where the site was the same) by 0.01 eV (0.6%), and more held layers by 0.07 eV (3.3%), where the percentages are of those energies' mean size.", "method": "Plane-wave PAW DFT in our DFT code. rev-vdW-DF2 made the structures and vibrations, from starts that learned potentials proposed, and r²SCAN+rVV10, optB88-vdW and RPBE are single points on those structures. optB88-vdW is close kin to rev-vdW-DF2, so their agreement shows little. RPBE has no dispersion, so it binds large fragments too weakly, to the slab and to each other. A star marks what is adsorbed. Energies are electronic, with no zero-point energy unless they say so. PET-MAD ran with D3 dispersion. The slab is Ru100, with its lowest 50 atoms held, in a cell of 1.59 nm² by 25 Å, with a dipole correction. Its k-mesh is 2×2 shifted for structures and 3×3 shifted for energies, which are extrapolated from a Gaussian smearing of 0.2 eV. Each energy had a search for lower electronic states. rev-vdW-DF2's also tested for a magnet, and the other methods have spin only where it found one. In a bond or a structure the slab's atoms are marked (s) and the layer's (l), and z is from the slab's highest atom under the layer alone. Atoms count as bonded within 1.22 times the sum of their covalent radii plus 0.1 Å, and hollows of different stacking aren't told apart. Wavenumbers are with the slab held still, so by the reduced mass the stretch of a bond to one of its atoms is too low, by up to about half where that atom is much the lighter. The layer is held still too, so the stretch of a heavy atom's bond to one of its light atoms can be several times too low. The layer's copies are spectators, and whatever the equation names is added to them. Every structure has that same count, which stay whole on the slab but are arranged anew, and its energy is taken against the layer alone, as its own search arranged it, which needn't be the lowest way. What is added can squeeze the spectators into the rest of a small cell, which can cost more than on a wide face at this coverage. Only a metal atom that is added, bare or in a complex, may bond to spectators, and not if one of its ligands is their like. Any other bond to one counts as another species, and so as another step. Whether such a layer would form, or last at a process's temperature, isn't tested here. Each reactant and product is at its lowest found, in a cell of its own with the whole layer. But Ru(dmbd)(CO)3* was sought by landing the free molecule, so a lower form may lie behind a barrier. A path may pass through such a form, and the values still count from the given one.", "the_layer_alone_in_rev-vdW-DF2": {"copies_by_their_bonds": {"C to 1 Ru": 9, "C to 3 Ru": 3}}, "search": "The learned potential PET-MAD began 64 scans, tried tops in 144 further arrangements of the spectators, and refined the lowest. DFT tried 1 of its lowest paths, and a lower one may exist. Moves between sites, of the spectators too, are taken to be faster than the step.", "known_errors": ["Against 15 barriers of small molecules on Ru, Rh, Ir and NiAl, derived from measurements (three are those of functionals that match molecular beams, one of them RPBE), the mean absolute error was 0.41 eV (46% of the mean size) in rev-vdW-DF2, 0.50 (55%) in r²SCAN+rVV10, 0.35 (39%) in optB88-vdW and 0.16 (18%) in RPBE. On average rev-vdW-DF2 put the 7 from the gas 0.56 eV (77%) too low, the 5 splittings on the surface 0.29 eV (31%) too low and the 3 recombinations 0.28 eV (22%) too high. In rev-vdW-DF2, 29 differences between them of over 0.2 eV (0.87 on average) were 58% off, and 86% had the right sign. So rev-vdW-DF2 missed our pass mark (0.2 eV and 25%, with differences under 50% off and 85% right in sign). RPBE met it. Trends between faces are barely tested. No measured case had a halogen, a precursor or a large ligand, or was on Mo or a silicide.", "In all 26 whole reactions that were checked against tabulated enthalpies (of metal halides, carbonyls and RuO₄), all four methods put the way from the gaseous precursor to the film too far uphill, by a mean 1.6 to 1.9 eV a molecule (47% to 57% of the mean size). Their spread doesn't show this error, and how it's shared among the steps is unknown.", "That check is of clean faces. Among spectators only two values were checked, water's binding among O on Ru and CO's barrier to burning among O on Rh (with 0.44 of a layer, against the measured 0.5), and the mean absolute error was 0.18 eV (20% of the mean size) in rev-vdW-DF2, 0.33 (37%) in r²SCAN+rVV10, 0.18 (21%) in optB88-vdW and 0.27 (30%) in RPBE. These are too few for a pass.", "A lower arrangement may exist. A fragment that is no step's reactant has seldom had such a start.", "It found one for 1 of the 2 that had none.", "In 14 random cases with no spin in the narrower cells, VASP's r²SCAN+rVV10 gave the saddles' heights over their two ends within 0.008 eV of this program's on average (1.0% of their mean size), and 0.04 eV at worst."], "top_above_the_reactants_eV": {"covered": {"rev-vdW-DF2": 2.24, "r²SCAN+rVV10": 2.1, "optB88-vdW": 2.45, "RPBE": 3.74, "range": "1.64 eV, 62% of their mean size (0.35 eV without RPBE)"}}, "top_above_the_free_molecule_eV": {"covered": {"rev-vdW-DF2": -1.07, "r²SCAN+rVV10": -1.84, "optB88-vdW": -0.65, "RPBE": 4.44, "range": "6.28 eV, 314% of their mean size (1.19 eV without RPBE)", "signs": "differ, but only by RPBE's"}}, "entrance": "PET-MAD pressed the molecule through the layer onto the slab and lifted it off in several ways, and DFT relaxed only the highest point of the lowest one or two, with the height of its centre held and springs that keep its bonds from stretching far, which can raise it. A point whose layer then moved by over 0.8 Å is passed over, so the easiest way in may be lower. It lay 5.7 Å from the slab, and at -0.19 eV against the free molecule in rev-vdW-DF2. So no clear barrier over the gas was seen, but the potential may hide one further in. The layer moved by up to 0.3 Å in that relaxation, so a point further in may lie higher.", "rates": {"about": "By transition-state theory, at kT/h over the highest in free energy of the top and the two sides, with no tunnelling, diffusion or count of equivalent paths. Where two fragments meet, a constant is per site, and is to be multiplied by both coverages. The adsorbate's atoms vibrate harmonically on a rigid slab, with imaginary modes and those under 50 cm⁻¹ raised to that, which understates the entropy of what is loosely bound. They leave out the layer's own vibrations and the entropy of its arrangements. The products apart have no energy here, so no rise to them is counted.", "°C": [200, 300, 400], "forward": {"rev-vdW-DF2_zero_point_change_to_the_top_eV": -0.1, "rev-vdW-DF2_prefactor_over_the_top_at_300_°C_per_s": "7.9e+11", "log10_rate_constant_per_s": {"rev-vdW-DF2": [-10.9, -6.9, -4.1], "r²SCAN+rVV10": [-9.4, -5.6, -3.0], "optB88-vdW": [-13.1, -8.7, -5.7], "RPBE": [-26.9, -20.1, -15.3], "range": [17.5, 14.5, 12.3], "range_without_RPBE": [3.7, 3.1, 2.7]}}, "from_the_gas": {"about": "Of an ideal gas that is trapped at every collision, and then either leaves or takes this step, on 15 sites a nm². It assumes a free way to where the path begins, which may be a ready hole in the layer, so the real chance may be orders of magnitude lower.", "collisions_per_site_and_s_at_10_Pa": [4900.0, 4500.0, 4100.0], "log10_chance_per_collision_if_the_way_in_is_free": {"rev-vdW-DF2": [0.0, -0.1, -0.8], "r²SCAN+rVV10": [0.0, 0.0, 0.0], "optB88-vdW": [-1.7, -3.0, -3.9], "RPBE": [-55.9, -47.7, -42.0], "range": [55.9, 47.7, 42.0], "range_without_RPBE": [1.7, 3.0, 3.9]}}}, "in_rev-vdW-DF2": {"apart": {"Ru(dmbd)(CO)3*": "Ru to 3 Ru; C to 1 Ru; C to 3 Ru (×2); O to 1 Ru (×2)"}, "along_the_path": {"before": {"eV_against_the_top_on_the_structures_mesh": -0.31, "parting_Ru1–C2_Å": 2.68, "bonded": "Ru to 3 Ru; C to 2 Ru; H to 1 Ru; C to 1 Ru (×3); C to 3 Ru (×2); O to 1 Ru"}, "top": {"eV_against_the_top_on_the_structures_mesh": 0.0, "parting_Ru1–C2_Å": 2.84, "bonded": "Ru to 4 Ru; C to 2 Ru; H to 1 Ru; C to 1 Ru (×4); C to 3 Ru (×2); O to 1 Ru"}, "after": {"eV_against_the_top_on_the_structures_mesh": -0.05, "parting_Ru1–C2_Å": 2.88, "bonded": "Ru to 4 Ru; C to 2 Ru; H to 1 Ru; C to 1 Ru (×4); C to 3 Ru (×2); O to 1 Ru"}}, "at_the_top": {"bonds_to_the_slab_Å": {"Ru1–Ru(s)": [2.48, 2.63, 2.88, 3.01], "C2–Ru(s)": [2.25, 2.33], "H3–Ru(s)": [1.91], "C5–Ru(s)": [2.44], "C10–Ru(s)": [2.2], "C11–Ru(s)": [2.24], "C18–Ru(s)": [2.05, 2.09, 2.12], "C20–Ru(s)": [2.11, 2.11, 2.4], "O21–Ru(s)": [2.19], "C22–Ru(s)": [2.4]}, "own_bonds_Å": {"C2–H3": 1.15, "C2–C5": 1.44, "C5–C6": 1.51, "C5–C10": 1.46, "C10–C11": 1.46, "C10–C14": 1.51, "Ru1–O19": 2.21, "C18–O19": 1.25, "Ru1–C20": 2.01, "C20–O21": 1.25, "Ru1–C22": 1.9, "C22–O23": 1.17}, "bader_charge_e": -1.09, "bader_charges_e": {"Ru1": 0.61, "C2": -0.24, "C5": -0.05, "C6": 0.03, "C10": -0.08, "C11": -0.24, "C14": 0.02, "C18": 0.45, "O19": -1.07, "C20": 0.37, "O21": -1.05, "C22": 0.81, "O23": -1.05}, "work_function_eV": {"the_layer_alone": 6.45, "with_it": 5.91}, "wavenumbers_cm-1": "162i 95 110 124 128 138 155 191 194 210 231 241 249 258 282 286 301 309 324 357 376 379 390 398 417 442 454 466 470 476 494 507 534 675 702 724 890 933 969 976 977 1001 1011 1125 1145 1189 1268 1331 1349 1362 1385 1387 1390 1398 1414 1423 1429 1434 1855 2415 2845 2916 2935 2947 2973 2980 3053 3057 3066", "to_the_nearest_spectators_Å": ["H12–O(l) 2.26", "H13–O(l) 2.27", "H17–C(l) 2.55"]}}, "notes": ["The clean face's top is no saddle.", "In RPBE the reactant lies above the free molecule at this structure, so barriers and rates from that state mean little there."], "doubts": ["Some of these results are doubtful; see the notes after them."], "notes_on_the_results": {"doubts": ["Ru(dmbd)(CO)3* on the clean face has a ligand that touches its Ru only by another atom than the usual C, which is 2.70 Å away.", "In rev-vdW-DF2 1 of 4 starts of Ru(dmbd)(CO)3* on the clean face didn't stay as they were. The lowest of those became Ru(dmbd)(CO)2* + CO*, 0.15 eV above the given state, which may be short-lived."]}, "run_times": ["a search for a fragment's layers with the learned potential PET-MAD (162 atoms): 6,387 s on 16 vCPUs (Intel Xeon).", "anneals by molecular dynamics, and relaxations with a learned potential, and not DFT (124 atoms): 108 s on one shared H100.", "relaxations with a learned potential, and not DFT (124 atoms): 2 s on one shared H100.", "rev-vdW-DF2 relaxation of a slab in our DFT code, 4 runs (124 atoms): 232 to 694 s each on 16 vCPUs (AMD EPYC).", "rev-vdW-DF2 single point on a slab in our DFT code, with a search for lower electronic states, 3 runs (124 to 147 atoms): 62 to 3,045 s each on 16 vCPUs (AMD EPYC, Intel Xeon).", "a search for a fragment's poses with the learned potential PET-MAD (123 atoms): 978 s on 16 vCPUs (AMD EPYC).", "a search for a step's saddles with the learned potential PET-MAD, 3 runs (123 to 147 atoms): 2,233 to 7,417 s each on 16 vCPUs (AMD EPYC, Intel Xeon).", "a search for a fragment's poses among spectators with the learned potential PET-MAD (147 atoms): 1,620 s on 16 vCPUs (Intel Xeon).", "rev-vdW-DF2 search for a saddle and its ends in our DFT code, with the learned potential PET-MAD choosing the steps, 2 runs (147 atoms): 916 to 1,655 s each on 16 vCPUs (AMD EPYC, Intel Xeon).", "r²SCAN+rVV10 single point on a slab in our DFT code, with a search for lower electronic states, 2 runs (124 to 147 atoms): 342 to 562 s each on 16 vCPUs (AMD EPYC).", "optB88-vdW single point on a slab in our DFT code, with a search for lower electronic states, 2 runs (124 to 147 atoms): 107 to 265 s each on 16 vCPUs (AMD EPYC, Intel Xeon).", "RPBE single point on a slab in our DFT code, with a search for lower electronic states, 2 runs (124 to 147 atoms): 108 to 328 s each on 16 vCPUs (AMD EPYC, Intel Xeon).", "rev-vdW-DF2 force constants of an adsorbate by finite differences in our DFT code, 4 runs (147 atoms): 1,266 to 4,073 s each on 16 vCPUs (AMD EPYC, Intel Xeon)."]}